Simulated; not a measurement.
{"formula": "Y8C3NSe4", "space_group": "R-3m", "property": "electric field gradients and quadrupole couplings", "method": {"name": "r²SCAN", "program": "dft", "known_error": "In our tests on 74 crystals, 83 quadrupole couplings of various elements lay typically 10% from the measured ones, and within 25% four times in five, though small ones can be far off."}, "notes": ["The gradients are for atoms at rest. Vzz is the tensor's principal value of largest size. A coupling is the size of eQVzz/h, for the isotope's tabulated quadrupole moment Q (Stone, IAEA, INDC(NDS)-0833, 2021). A site's number counts its element's sites in the structure's order."], "caution": "Some of these results are doubtful; see the notes after them.", "values": {"sites": {"Y1": {"Vzz_1e21_V_per_m2": 1.05, "asymmetry": 0.0}, "Y2": {"Vzz_1e21_V_per_m2": 3.57, "asymmetry": 0.44}, "C": {"Vzz_1e21_V_per_m2": 0.25, "asymmetry": 0.71}, "N": {"Vzz_1e21_V_per_m2": 0.17, "asymmetry": 0.0, "Vzz_axis": "along c", "isotope": "14N", "quadrupole_coupling_size_MHz": 0.082, "highest_NQR_line_MHz": 0.062}, "Se1": {"Vzz_1e21_V_per_m2": 4.13, "asymmetry": 0.0}, "Se2": {"Vzz_1e21_V_per_m2": 4.84, "asymmetry": 0.12}}}, "structure": {"cell": {"a": 7.491, "c": 19.578}, "sites": [["Y", "6c", 0, 0, 0.2352], ["Y", "18h", 0.166, 0.834, 0.0992], ["C", "9d", 0.5, 0, 0.5], ["N", "3b", 0, 0, 0.5], ["Se", "3a", 0, 0, 0], ["Se", "9e", 0.5, 0, 0]], "relaxed_in": "r²SCAN", "starting_structure": "a calculated one from the Alexandria database"}, "ground_state": {"method": "r²SCAN", "program": "dft", "energy_above_hull_meV_per_atom": 4, "magnetic_order": "none"}, "notes_on_the_results": {"notes": ["By Löwdin's projections, N's p orbital along the axis of Vzz holds 1.43 electrons, and the two across it 1.42 each on average. These counts move charge from anions to cations, so they compare only between sites with like neighbours, and to about 0.03 electron. In our tests an imbalance of under 0.2 electron followed the gradient poorly.", "At Y1, Y2, C, Se1 and Se2, a coarser mesh of k-points may change the gradient by up to a quarter, or by 0.04 × 10²¹ V/m² where it is small."]}, "run_times": {"this_property": ["r²SCAN single point with electric field gradients, 2 runs (16 atoms): 7 s (7×7×7 k-mesh) and 16 s (9×9×9 k-mesh) on 16 vCPUs (AMD EPYC).", "r²SCAN single point (16 atoms, 9×9×9 k-mesh): 21 s on 16 vCPUs (AMD EPYC).", "Together these used 12 vCPU-minutes."]}}